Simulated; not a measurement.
{"material": "amorphous Hf₆₉Sc₃₁ oxynitride with 23% N", "nominal_atomic_percent": {"Hf": 25.99, "N": 14.34, "O": 47.99, "Sc": 11.68}, "how_its_cells_were_made": "The learned potential PET-MAD-S 1.6 cooled 6 melts of about 100 atoms (starting temperature 4200 to 4500 K) at 93 to 98 K/ps, with its pressure corrected to DFT's, to 45% of their starting temperature, and then to 300 K in a few ps. VASP, in r²SCAN+rVV10 without spin, then relaxed each glass's atoms and volume at 0 K. Springs kept the hot anions from pairing. So fast a quench leaves more disorder than a real glass has, and the composition may really crystallise or unmix.", "cell": "Number 5 of 6. One cell's values scatter about the glass's.", "atoms_in_the_cell": {"Hf": 27, "N": 15, "O": 48, "Sc": 11}, "structure": {"method": "A learned potential's quench, last relaxed in r²SCAN+rVV10 by our DFT code.", "cubic_cell_side_angstrom": 10.741, "positions_angstrom": {"Hf": [[2.83, 4.13, 10.7], [3.54, 3.49, 6.24], [10.47, 4.06, 1.55], [7.64, 9.56, 3.76], [4.2, 7.45, 3.9], [0.63, 1.61, 6.3], [5.17, 9.55, 1.52], [4.56, 0.94, 3.95], [5.9, 4.23, 8.37], [8.33, 4.3, 6.0], [10.56, 10.55, 9.45], [7.55, 6.52, 3.08], [1.46, 9.75, 4.17], [4.81, 6.63, 0.07], [2.22, 3.85, 3.41], [10.26, 3.41, 8.93], [7.39, 4.41, 0.59], [7.66, 1.04, 9.77], [10.47, 6.9, 3.76], [2.21, 0.78, 0.67], [8.41, 9.82, 6.9], [4.01, 9.76, 6.26], [0.45, 8.32, 6.71], [1.97, 8.13, 1.39], [7.8, 1.82, 3.46], [3.29, 1.34, 8.41], [5.23, 4.4, 3.26]], "N": [[7.12, 0.16, 8.11], [1.59, 3.41, 5.26], [5.97, 8.49, 3.18], [4.81, 2.56, 7.64], [10.41, 10.51, 7.27], [8.84, 5.76, 4.6], [8.74, 8.08, 2.78], [4.4, 7.76, 5.99], [4.26, 5.0, 9.57], [4.11, 10.22, 8.26], [3.39, 2.18, 10.35], [1.38, 2.71, 1.89], [5.42, 0.29, 5.57], [4.18, 2.96, 4.27], [0.67, 8.73, 10.34]], "O": [[6.84, 5.62, 9.82], [6.29, 0.47, 2.92], [2.06, 7.85, 3.48], [9.34, 6.87, 10.3], [1.85, 0.19, 9.41], [8.75, 10.06, 10.34], [7.55, 3.14, 7.68], [3.53, 5.52, 3.65], [6.06, 8.34, 0.19], [0.2, 7.28, 1.75], [10.1, 5.32, 8.15], [6.51, 2.85, 10.2], [8.11, 0.49, 5.27], [1.98, 9.51, 6.16], [9.41, 2.75, 2.72], [1.17, 2.5, 8.22], [7.34, 5.6, 7.17], [9.98, 3.21, 6.56], [5.99, 0.23, 0.09], [4.32, 7.72, 9.17], [1.32, 10.17, 2.19], [0.7, 6.61, 5.61], [9.47, 8.1, 7.68], [0.65, 5.11, 3.02], [8.83, 0.22, 2.7], [3.98, 3.95, 1.62], [6.57, 3.08, 2.16], [5.93, 6.02, 4.34], [2.46, 6.49, 0.17], [0.17, 0.93, 0.43], [4.02, 7.7, 1.75], [3.27, 9.61, 0.42], [3.97, 0.77, 1.91], [2.39, 4.84, 7.37], [4.88, 5.08, 6.78], [0.58, 0.82, 4.42], [0.76, 4.47, 10.38], [10.52, 8.78, 4.77], [6.07, 5.7, 1.66], [1.73, 7.46, 8.12], [7.67, 8.53, 5.48], [9.13, 3.61, 10.69], [3.51, 9.93, 4.1], [9.44, 1.59, 9.08], [6.91, 8.13, 7.95], [7.13, 3.1, 4.93], [8.7, 5.28, 1.88], [2.69, 1.34, 6.44]], "Sc": [[9.51, 8.41, 0.78], [6.38, 7.12, 6.18], [0.54, 6.63, 9.72], [10.63, 1.09, 2.45], [2.65, 9.02, 9.28], [5.11, 2.05, 0.78], [3.59, 6.38, 7.73], [6.52, 1.59, 6.66], [5.83, 9.35, 9.11], [8.3, 6.72, 8.63], [0.69, 4.85, 6.42]]}}, "density": {"method": "The volume that VASP's r²SCAN+rVV10 gave after the learned potential's quench.", "known_error": "It was 4% from the measured density (root mean square) in 45 oxide glasses and dense films.", "g_per_cm3": 8.43}, "thermal_conductivity": {"method": "Calculated by the harmonic theory of Allen and Feldman, in r²SCAN+rVV10 without spin, by our plane-wave PAW DFT code. That relaxed the cell's atoms again at its volume, to 0.003 eV/Å, and found its force constants by perturbation theory, at 500 eV and Γ. They were interpolated to 4×4×4 wavevectors, with the long-ranged forces of the Born charges. A mode's diffusivity sums its couplings to the others by the heat flux, and we gave that sum's delta function a Gaussian's standard deviation of 1.2 meV, which is four spacings of the lower half of the modes. The modes have Bose–Einstein statistics, and the structure is frozen at every temperature. Anharmonicity, the long free paths of sound waves, any electrons' heat and a film's interfaces are left out.", "known_error": "It usually reads low, and it failed its check on films. For about 55 bulk oxide glasses at room temperature, it gave a median 0.8 of the measured value, and 0.65 to 1.1 for eight in ten. About a quarter of those were measured as diffusivities, which we multiplied by our own heat capacities. For 19 oxide and nitride films the median was 0.8 too, but that range was 0.5 to 1.6, and it predicted the changes between one laboratory's films no better than assuming none. In–Zn and In–Ga–Zn oxides read 0.45 to 0.75, and no oxide of Hf or Zr could be checked. Other temperatures are nearly unchecked, and the cold values can be much lower still, as Si₃N₄'s was at 100 K.", "at_300_k_w_per_m_k": 0.853, "along_x_y_and_z_at_300_k_w_per_m_k": [0.88, 0.847, 0.832], "by_temperature_w_per_m_k": {"100 K": 0.404, "150 K": 0.569, "200 K": 0.695, "250 K": 0.787, "300 K": 0.853, "400 K": 0.935, "500 K": 0.981, "600 K": 1.01}}, "dielectric_response": {"method": "Perturbation theory in r²SCAN+rVV10 by our DFT code, on a shifted 2×2×2 mesh, with the ions' part from the harmonic modes at Γ. One soft mode can dominate that part in a cell.", "known_error": "These weren't themselves checked against measurements. In 356 oxide cells both constants were a median 2% above those of a method in VASP, whose static constant erred by about 25% against measured oxides. That one was 1.6 to 1.8 times too high for five of nine films with much La or Zr, and only 0.4 to 0.6 of the four highest measured constants, those of Nb₂O₅, SrTa₂O₆, LaLuO₃ and a bismuth borate.", "electronic_dielectric_constant": 5.2, "static_dielectric_constant": 22.2, "mean_born_charges_e": {"Hf": 4.89, "N": -3.21, "O": -2.62, "Sc": 3.81}}, "run_times": ["r²SCAN+rVV10 relaxation, perturbation theory with a field and Allen–Feldman sums in our DFT code (101 atoms): 797 s on 16 vCPUs (AMD EPYC)."]}